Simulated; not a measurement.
{"formula": "Y2ScZr", "space_group": "Amm2", "property": "a calculation that gave no result", "of": {"calculation": "magnetocrystalline anisotropy", "settings": {"functional": "r2SCAN", "self-consistent": false}}, "method": {"name": "magnetocrystalline anisotropy, for the crystal as relaxed in r²SCAN", "program": "dft"}, "notes": ["The remaining notes are on the crystal's structure and ground state.", "r²SCAN can give a metal moments that are too large, or that the real one lacks, and can choose the wrong order."], "structure": {"cell": {"a": 5.243, "b": 3.422, "c": 12.703}, "sites": [["Y", "2a", 0, 0, 0], ["Y", "2b", 0.5, 0, 0.3378], ["Sc", "2a", 0, 0, 0.7251], ["Zr", "2b", 0.5, 0, 0.608]], "relaxed_in": "r²SCAN", "starting_structure": "a calculated one from the Alexandria database"}, "ground_state": {"method": "r²SCAN", "program": "dft", "energy_above_hull_meV_per_atom": 89, "magnetic_order": "antiferromagnetic"}, "notes_on_the_results": {"notes": ["The anisotropy is not settled, since the spins' response to spin–orbit coupling could not be solved."]}, "run_times": {"this_calculation": ["r²SCAN single point with force-theorem magnetic anisotropy, stopped by an error (8 atoms, 231 k-points, spin-polarised): 5.5 min on 16 vCPUs (Intel Xeon)."]}}